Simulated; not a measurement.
{"formula": "YScTeO6", "space_group": "P-31c", "property": "Bader charges", "method": {"name": "r²SCAN, with Bader's analysis of the density", "program": "our DFT code", "known_error": "In our tests on over 100 crystals, our DFT code's and VASP's mean charges of an element differed by 0.01 e in the median, and by about 0.3 e at most, in perchlorates, where our DFT code's match a calculation with all the electrons."}, "notes": ["A Bader charge is not an oxidation state: in a salt it's usually smaller, and in an alloy it also counts how the atoms share the space.", "Our own script averages the atoms' charges, and gives any maximum of the density on a bond between two like atoms of a non-metal or metalloid to those atoms.", "The values leave out spin–orbit coupling.", "The remaining notes are on the crystal's structure and ground state.", "The gap in r²SCAN is typically 20 to 30% too narrow, by our tests."], "structure": {"cell": {"a": 5.288, "c": 9.586}, "sites": [["Y", "2b", 0, 0, 0], ["Sc", "2c", "1/3", "2/3", 0.25], ["Te", "2d", "2/3", "1/3", 0.25], ["O", "12i", 0.0255, 0.3697, 0.6379]], "relaxed_in": "r²SCAN", "starting_structure": "a calculated one from the Alexandria database"}, "values": {"mean_charges_e": {"Y": 2.36, "Sc": 2.12, "Te": 3.46, "O": -1.32}, "mean_basin_volumes_Å3": {"Y": 13.0, "Sc": 8.3, "Te": 8.3, "O": 14.4}}, "ground_state": {"method": "r²SCAN", "program": "our DFT code", "energy_above_hull_meV_per_atom": 33, "magnetic_order": "none"}, "run_times": {"this_property": ["Our DFT code, r²SCAN single point with Bader charges (18 atoms, 196 k-points): 22 s on 4 vCPUs (AMD EPYC)."]}}